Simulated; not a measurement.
{"formula": "CeYSeS", "space_group": "R3m", "property": "magnetic ground state among collinear orders", "method": {"name": "r²SCAN", "program": "dft", "known_error": "On compounds of Ce, Yb and the actinides in our tests, it told rightly whether a magnet has a net moment or is an antiferromagnet in 29 of 41, and gave moments to 30 of 43 that have no magnetic order. Its competing phases and elements may have used any of our builds. Put on one zero, their energies agreed within 0.13 meV per atom in nine of ten, but about one magnetic run in fifty ended in another state."}, "notes": ["The moments are spins alone, and a site's is that within a sphere whose radius is about 0.4 of its atom's shortest bond.", "The polarisation is averaged over about 0.1 eV.", "r²SCAN leaves the 4f electron of trivalent Ce at the Fermi level, which can make an insulator a metal. A partly filled 4f shell has several states in r²SCAN, and a calculation can end in one that is up to 0.1 eV per atom above the lowest.", "r²SCAN can give a metal moments that are too large, or that the real one lacks, and can choose the wrong order.", "The moment on Ce is the spin alone, without the orbital moment, which opposes the spin and is usually larger."], "caution": "Some of these results are doubtful; see the notes after them.", "values": {"magnetic_order": "ferromagnetic", "kind_of_order_is_decided_in_this_method": false, "net_moment_μB_per_formula_unit": 1.19, "magnetisation_T": 0.14, "site_moments_μB": {"Ce": 1.05}, "spin_polarisation_at_fermi_level_percent": 20, "list_of_orders_from_another_structure_or_filling": [{"order": "spins opposed in none of the Ce–Ce pairs at 4.04 Å and all at 7.19 Å", "energy_meV_per_magnetic_atom": -3.3}, {"order": "parallel spins", "energy_meV_per_magnetic_atom": 0}, {"order": "spins opposed in half of the Ce–Ce pairs at 4.04 Å and 2/3 at 7.19 Å", "energy_meV_per_magnetic_atom": 3.6}, {"order": "spins opposed in all of the Ce–Ce pairs at 4.04 Å and 1/3 at 7.19 Å", "energy_meV_per_magnetic_atom": 47}]}, "structure": {"cell": {"a": 4.048, "c": 20.413}, "sites": [["Ce", "3a", 0, 0, 0], ["Y", "3a", 0, 0, 0.4856], ["Se", "3a", 0, 0, 0.238], ["S", "3a", 0, 0, 0.7488]], "relaxed_in": "r²SCAN", "starting_structure": "a calculated one from the Alexandria database"}, "ground_state": {"method": "r²SCAN", "program": "dft", "energy_above_hull_meV_per_atom": 0}, "notes_on_the_results": {"notes": ["By their coarse meshes of k-points, the list's energies can be several meV off.", "The runs in the list of orders had another structure, spin state or filling of the orbitals than the ground state, so their energies don't measure the coupling of its spins.", "The magnetic order is undecided, since the lowest states are too close to rank with confidence. One of them has opposed spins and no net moment, and the values are for another.", "This is the lowest state found from 15 collinear starts. The list's distances and energies, per Ce, are from rougher runs with fewer k-points, on one structure close to the final one. With the two compared states relaxed and with the full k-points, the best other state lies within 0.1 meV per Ce of it. The list leaves out further states, from +48 up.", "Parallel spins gain 70 meV per Ce on leaving the crystal's symmetry, under which the electrons share a degenerate level's orbitals equally. That comes from filling some of those orbitals rather than others, together with the distortion, and mostly from the filling if the atoms hardly move.", "Spin–orbit coupling, which the search of orders leaves out, splits an f shell's levels by itself, so the real crystal may gain nothing by distorting.", "A distortion to a lower symmetry strains the crystal by up to 0.4%, which is averaged out in the structure that is given."]}}